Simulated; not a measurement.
{"formula": "CuZnF6", "space_group": "R-3", "property": "lattice thermal conductivity", "of": {"temperature_K": 300}, "method": {"name": "the phonons' Boltzmann equation with three-phonon, four-phonon and isotope scattering but none by electrons or spins, and wave-like tunnelling between branches, on forces from r²SCAN", "program": "The DFT code, phono3py 4.13 and FourPhonon 1.3, with our own scripts for the force constants", "known_error": "In our test on six metals, against the lattice's part in published calculations that have the electrons' scattering, three came within 15% and three were about 2 to 4 times too high, and four carbides and nitrides that we checked for their high values were 4 to 9 times too high."}, "notes": ["The crystal is taken as perfectly ordered, and any mixing of its elements on one kind of site, as in a solid solution, would usually lower the conductivity, and greatly if their masses differ widely.", "The conductivity is a mean over directions, for the perfect lattice as it is at 0 K, whether or not that survives to this temperature.", "The force constants were fitted to the forces in 170 randomly displaced supercells, without the long-range forces of Born charges, which need a gap.", "The forces are those of the ferromagnetic state that was calculated, at 0 K. Heat that the spins carry is left out, and so is their scattering of phonons. That scattering would lower the lattice's part, above all where the spins are disordered.", "In r²SCAN the crystal has no gap, or one of under 0.1 eV. Heat that electrons carry, which is most of a good metal's, is left out, and so is their scattering of phonons. In our test, InAs, InSb and black phosphorus, whose calculated gaps are under 0.1 eV, came within 13% of their measured conductivities. Cu, TiC and θ-TaN came within 15% of the lattice's part in published calculations that have that scattering, but W was 4 times as high. Al was about 2 to 3.5 times as high as published even without it. TiN, HfN, TaC and NbC, which were checked for their high values, were 4 to 9 times as high as published lattice parts.", "The strongest bonds set the cubic forces' share, which says little of a loosely held atom.", "The carriers' medians are weighted by the heat that each mode carries, and that of the free path needn't be the product of the other two. These medians follow whichever modes still carry the heat, so more scattering can raise them.", "Branches are counted from the lowest at each wavevector.", "The phonons' mesh has 1,089 wavevectors, and a listed mode's share of the heat is that of all its equivalent wavevectors together. The modes nearest Γ also stand for the longer waves that the mesh misses, so their shares, and those of the lowest frequencies, depend on the mesh.", "Tunnelling between branches is in the conductivity, and is left out of the shares of the heat and of the medians.", "The heat capacity and the diffusivity too are the vibrations' alone.", "The supercells' electrons are smeared by 0.2 eV, which weakens any anomaly that comes from the Fermi surface.", "Wavevectors q are in the reciprocal axes of the conventional cell.", "The remaining notes are on the crystal's structure and ground state.", "Without a U, r²SCAN can turn an insulating oxide or halide with moments into a metal.", "r²SCAN can give a metal moments that are too large, or that the real one lacks, and can choose the wrong order."], "caution": "The crystal's structure or ground state is in some doubt; see the notes after the results.", "values": {"conductivity_W_per_m_K": 5.8, "conductivity_by_axis_W_per_m_K": {"a": 5.0, "b": 5.0, "c": 7.3}, "isotopically_pure_conductivity_W_per_m_K": 5.8, "conductivity_in_100_nm_grains_W_per_m_K": 4.5, "conductivity_by_axis_within_one_100_nm_grain_W_per_m_K": {"a": 4.0, "b": 4.0, "c": 5.6}, "frequency_below_which_heat_is_carried_in_100_nm_grains_cm-1": {"50%": 73, "90%": 230}, "percent_of_heat_by_the_lowest_three_branches_in_100_nm_grains": 82, "lattice_thermal_diffusivity_mm2_per_s": 1.9, "isochoric_heat_capacity_MJ_per_m3_K": 3.02, "heat_carriers": {"median_free_path_nm": 19, "median_speed_km_per_s": 3.0, "median_lifetime_ps": 6.1, "percent_of_heat_capacity_that_carries_half_the_heat": 1.7}, "frequency_below_which_heat_is_carried_cm-1": {"50%": 65, "90%": 178}, "percent_of_heat_by_frequency_cm-1": {"0 to 50": 36, "50 to 100": 46, "100 to 150": 7, "150 to 200": 3, "200 to 250": 2, "250 to 300": 2, "300 to 350": 1, "over 350": 4}, "percent_of_heat_by_branch": {"1": 38, "2": 31, "3": 17, "4": 1, "5": 1, "6": 2, "7 to 24": 10}, "modes_that_carry_the_most_heat": [{"branch": 1, "at": "q = (1/11, 0, 0)", "equivalent_wavevectors": 6, "frequency_cm-1": 20, "speed_km_per_s": 4.0, "lifetime_ps": 44, "percent_of_heat": 5.3}, {"branch": 2, "at": "q = (1/11, 0, 0)", "equivalent_wavevectors": 6, "frequency_cm-1": 21, "speed_km_per_s": 4.3, "lifetime_ps": 30, "percent_of_heat": 4.1}, {"branch": 3, "at": "q = (1/11, 0, 0)", "equivalent_wavevectors": 6, "frequency_cm-1": 31, "speed_km_per_s": 5.1, "lifetime_ps": 13, "percent_of_heat": 2.5}, {"branch": 2, "at": "q = (0, 1/11, 1/3)", "equivalent_wavevectors": 6, "frequency_cm-1": 30, "speed_km_per_s": 3.5, "lifetime_ps": 25, "percent_of_heat": 2.3}, {"branch": 3, "at": "q = (0, 0, 1/3)", "equivalent_wavevectors": 2, "frequency_cm-1": 42, "speed_km_per_s": 4.8, "lifetime_ps": 22, "percent_of_heat": 1.7}, {"branch": 1, "at": "q = (1/11, 0, 1/3)", "equivalent_wavevectors": 6, "frequency_cm-1": 24, "speed_km_per_s": 2.2, "lifetime_ps": 38, "percent_of_heat": 1.4}, {"branch": 3, "at": "q = (1/11, 0, 1/3)", "equivalent_wavevectors": 6, "frequency_cm-1": 52, "speed_km_per_s": 4.6, "lifetime_ps": 8.5, "percent_of_heat": 1.4}, {"branch": 1, "at": "q = (0, 1/11, 1/3)", "equivalent_wavevectors": 6, "frequency_cm-1": 26, "speed_km_per_s": 2.7, "lifetime_ps": 25, "percent_of_heat": 1.4}], "heat_capacity_weighted_anharmonic_linewidth_percent_of_frequency": 3.3, "cubic_forces_at_classical_thermal_displacements_percent_of_harmonic": 21, "four_phonon_percent_of_heat_carrying_phonons_scattering": 8, "tunnelling_percent_of_conductivity": 7}, "structure": {"cell": {"a": 4.955, "c": 13.111}, "sites": [["Cu", "3a", 0, 0, 0], ["Zn", "3b", 0, 0, 0.5], ["F", "18f", 0.0121, 0.3862, 0.7477]], "relaxed_in": "r²SCAN", "starting_structure": "a calculated one from the Alexandria database"}, "ground_state": {"method": "r²SCAN", "program": "dft", "energy_above_hull_meV_per_atom": 33, "magnetic_order": "ferromagnetic"}, "notes_on_the_results": {"notes": ["The conductivity would be 8% higher without four-phonon scattering, and 1% lower in the relaxation-time approximation.", "Our own correction for the longest sound waves, which phono3py's mesh samples poorly, gives 9% of the conductivity.", "The grains' walls are taken to scatter every phonon. The conductivity in grains includes 0.42 W/(m K) of tunnelling, which was calculated again with the walls' scattering added to the modes' widths. The values by axis within one grain include tunnelling.", "Tunnelling isn't calculated again for the mean values without four-phonon scattering and with one isotope of each element, but is held at 0.42 W/(m K).", "By the fitted force constants, the lowest optical mode at Γ is 124 cm⁻¹, with 100% of its kinetic energy on F; and the lowest mode of the waves that double the cell, at q = (0, 1/2, 1), is 78 cm⁻¹, moving the atoms mostly perpendicular to c, with 42% of its kinetic energy on F, 30% on Zn and 28% on Cu. A mode can be low because its atoms are heavy, so these shares needn't show which atom is held most loosely.", "A separate calculation of its harmonic spectrum, by frozen waves, found no imaginary mode at its own wavevectors.", "The remaining notes are on the crystal's structure and ground state.", "The Cu ions lie on a symmetry axis and, by a rough count from the net moment, may have their d level partly filled, and no run started from a Jahn–Teller distortion that alternates from ion to ion. So r²SCAN could have missed a gap that needs such a distortion, or an order of the orbitals or charges."]}, "run_times": {"this_property": ["Drawing of randomly displaced supercells: 2 s on 4 vCPUs (AMD EPYC).", "r²SCAN single point, 174 runs (spin-polarised): from 13 s (24 atoms, 60 k-points) to 1.8 min (40 atoms, 98 k-points) on 16 vCPUs, summing to 86 min.", "phono3py and FourPhonon, phonon Boltzmann transport with three-phonon scattering and randomly sampled four-phonon processes, after a fit of force constants to given forces (8 atoms, 1,089 three-phonon q-points): 3.5 min on 16 vCPUs (AMD EPYC).", "Together these used 24 vCPU-hours."]}}